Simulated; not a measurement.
{"formula": "LaCuAu11", "space_group": "C2/m", "property": "electric field gradients and quadrupole couplings", "method": {"name": "r²SCAN", "program": "dft", "known_error": "These runs use's own PAW data, which differ from the ground state's."}, "notes": ["The gradients are for atoms at rest. Vzz is the tensor's principal value of largest size. A coupling is the size of eQVzz/h, for the isotope's tabulated quadrupole moment Q (Stone, IAEA, INDC(NDS)-0833, 2021). A site's number counts its element's sites in the structure's order.", "Spin–orbit coupling is left out, which can move the gradients at and beside Au. In our tests it moved some heavy elements' by next to nothing, and Bi's in Bi₂Se₃ by over half."], "caution": "Some of these results are doubtful; see the notes after them.", "structure": {"cell": {"a": 5.531, "b": 13.456, "c": 7.082, "beta": 112.07}, "sites": [["La", "2a", 0, 0, 0], ["Cu", "2d", 0, 0.5, 0.5], ["Au", "2c", 0, 0, 0.5], ["Au", "4e", 0.25, 0.25, 0], ["Au", "8j", 0.0977, 0.3947, 0.2194], ["Au", "8j", 0.1874, 0.1686, 0.3542]], "relaxed_in": "r²SCAN", "starting_structure": "a calculated one from the Alexandria database"}, "values": {"sites": {"La": {"Vzz_1e21_V_per_m2": null}, "Cu": {"Vzz_1e21_V_per_m2": 3.18, "asymmetry": 0.61, "isotope": "63Cu", "quadrupole_coupling_size_MHz": 16.9, "highest_NQR_line_MHz": 8.96}, "Au1": {"Vzz_1e21_V_per_m2": 17.7, "asymmetry": 0.6, "Vzz_axis": "at 74° to its shortest bond (to Au)", "isotope": "197Au", "quadrupole_coupling_size_MHz": 234, "highest_NQR_line_MHz": 124}, "Au2": {"Vzz_1e21_V_per_m2": -16.4, "asymmetry": 0.84, "Vzz_axis": "at 24° to its shortest bond (to Au)", "isotope": "197Au", "quadrupole_coupling_size_MHz": 217, "highest_NQR_line_MHz": 120}, "Au3": {"Vzz_1e21_V_per_m2": -20.2, "asymmetry": 0.38, "Vzz_axis": "at 35° to its shortest bond (to Cu)", "isotope": "197Au", "quadrupole_coupling_size_MHz": 267, "highest_NQR_line_MHz": 137}, "Au4": {"Vzz_1e21_V_per_m2": 14.8, "asymmetry": 0.79, "Vzz_axis": "towards a neighbouring Au", "isotope": "197Au", "quadrupole_coupling_size_MHz": 196, "highest_NQR_line_MHz": 108}}}, "ground_state": {"method": "r²SCAN", "program": "dft", "energy_above_hull_meV_per_atom": 12, "magnetic_order": "none"}, "notes_on_the_results": {"notes": ["In 10²¹ V/m², Vzz comes out as −0.33 (asymmetry 0.50) at La. That isn't given as a value, since it changes much with the k-points.", "By Löwdin's projections in the DFT code, Au1's d orbitals hold 9.72 electrons, and dxy + dx²−y² − (dxz + dyz)/2 − dz² is −0.01, with z along the axis of Vzz; Au2's d orbitals hold 9.73 electrons, and dxy + dx²−y² − (dxz + dyz)/2 − dz² is +0.02, with z along the axis of Vzz; Au3's d orbitals hold 9.73 electrons, and dxy + dx²−y² − (dxz + dyz)/2 − dz² is +0.02, with z along the axis of Vzz. These counts move charge from anions to cations, so they compare only between sites with like neighbours, and to about 0.03 electron. A positive imbalance makes Vzz more positive, but uneven p orbitals, which aren't counted, often outweigh it.", "The gradient at Au1, Au2, Au3 and Au4 is less sure than the known error says. Those of linear gold(I) were 11 to 38% too small, and those of square-planar gold(III) up to 1.9 mm/s off, most of all where the measured one is near zero.", "At Cu, a coarser mesh of k-points may change the gradient by up to a quarter, or by 0.04 × 10²¹ V/m² where it is small.", "Where the asymmetry is near 1, Vzz's sign and axis say little."]}, "run_times": {"this_property": ["r²SCAN single point with electric field gradients (13 atoms, 864 k-points): 48 s on 16 vCPUs (Intel Xeon).", "r²SCAN single point with electric field gradients on a coarser k-mesh as a check (13 atoms, 420 k-points): 2.7 min on 4 vCPUs (Intel Xeon).", "r²SCAN single point (13 atoms, 420 k-points): 36 s on 16 vCPUs (AMD EPYC).", "Together these used 33 vCPU-minutes."]}}